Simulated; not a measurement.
{"series": "Mg through openings in monolayer GaSe", "what_changes": "the opening", "about": "These values are gathered from the members' own records, and the series may have further members that aren't given here. A pair of members is compared in the methods that have both. The methods disagree on it if two put it in opposite orders, each by more than any stated margin, and it's otherwise too close to tell if one is within that margin. Signs are counted likewise. A percentage is null where the mean size is within the margin. Agreement between methods doesn't show that they're right.", "quantities": [{"quantity": "the barrier for one neutral atom to pass through, from where it lands on the upper face (0 where it falls into the opening; a low one can hide a deep trap, as it leaves out the energy to get away), in eV", "methods_and_checks": ["Plane-wave PAW DFT in our DFT code, on a neutral, free-standing sheet. r²SCAN+rVV10 (in TaS₂ and NbS₂, rev-vdW-DF2) relaxed the minima and paths, which the learned potential PET-MAD-S 1.6 proposed, and the other functionals are single points at its structures. The barriers are unchecked, as we found no measured one for a metal's passage through a known opening. Against related measurements, mostly on supported sheets or bulk crystals, r²SCAN+rVV10 missed two of our marks. Taking a top under the free atom's energy plus 0.3 eV as passable, it gave 4 of 5 reported outcomes (3 of them inferred with DFT's help), but not the only one that was blocked, Au at bilayer silica. For K on graphene it gave a binding 46% (0.46 eV) stronger, and a height just over 7% lower, than those on graphite, against marks of 25% and 7%. It met our marks on 6 bond lengths in graphene's holes (1.2% off on average; 4 are EXAFS fits of N-doped carbon powders) and on adatoms' sites and magnetism (5 of 6 right, but not Co's site). The search can miss a lower path or minimum. A second one, with other random starts and twice the effort, moved 5 of 58 random cases' barriers by over 0.1 eV: one down by 0.4 eV (53%), and four up by 8 to 14%. Another learned potential led DFT to a barrier over 0.1 eV lower in 2 of 27 (by 4 to 5%), and to such a deeper minimum in 1 of 28 (by 7% of its binding). Cells about twice as large moved 10 barriers by 0.05 eV on average (1.5% of their mean, but 45% of the smallest), and their binding energies by up to 7%, though the cases that depend most on the k-mesh weren't among them. In 4 cases VASP, on the same structures, differed by up to 0.02 eV in the barrier (at most 8%) and up to 0.13 eV in the binding energy (29% of that one)."], "members": [{"member": "no defect", "note": "A trap lies on the path, out of which the atom has to climb about 2.0 eV in r²SCAN+rVV10, more than the barrier from above.", "r²SCAN+rVV10": 1.57, "HSE06+rVV10": 1.71, "rev-vdW-DF2": 1.71, "RPBE": 1.77}, {"member": "one Se vacancy in the upper face", "note": "A trap lies on the path, out of which the atom has to climb about 1.9 eV in r²SCAN+rVV10, more than the barrier from above. On the way from below the atom meets a trap, out of which it has to climb about 2.0 eV in r²SCAN+rVV10, more than the barrier from that side. The finer k-mesh moved r²SCAN+rVV10's binding energy from 0.73 to 0.95 eV, so it probably depends on the cell's size too.", "r²SCAN+rVV10": 0.71, "HSE06+rVV10": 0.72, "rev-vdW-DF2": 0.62, "RPBE": 0.57}], "agreement": {"margin": 0.1, "all methods": {"on_each_member's_sign": {"agree": 2, "disagree": 0}, "on_each_pair's_order": {"agree": 1, "disagree": 0}}, "HSE06+rVV10 against r²SCAN+rVV10": {"on_each_member's_sign": {"agree": 2, "disagree": 0}, "on_each_pair's_order": {"agree": 1, "disagree": 0}, "mean_difference": 0.075, "mean_absolute_difference_as_percent_of_the_mean_size": 6.6, "mean_absolute_difference_in_changes_between_members_as_percent_of_their_mean_size": 15.1}, "rev-vdW-DF2 against r²SCAN+rVV10": {"on_each_member's_sign": {"agree": 2, "disagree": 0}, "on_each_pair's_order": {"agree": 1, "disagree": 0}, "mean_difference": 0.025, "mean_absolute_difference_as_percent_of_the_mean_size": 10.1, "mean_absolute_difference_in_changes_between_members_as_percent_of_their_mean_size": 26.7}, "RPBE against r²SCAN+rVV10": {"on_each_member's_sign": {"agree": 2, "disagree": 0}, "on_each_pair's_order": {"agree": 1, "disagree": 0}, "mean_difference": 0.03, "mean_absolute_difference_as_percent_of_the_mean_size": 14.9, "mean_absolute_difference_in_changes_between_members_as_percent_of_their_mean_size": 39.5}}}, {"quantity": "the atom's binding energy in the deepest minimum that was found at the opening with the sheet's atoms in their places, from the free atom (positive where it binds), in eV", "methods_and_checks": ["Plane-wave PAW DFT in our DFT code, on a neutral, free-standing sheet. r²SCAN+rVV10 (in TaS₂ and NbS₂, rev-vdW-DF2) relaxed the minima and paths, which the learned potential PET-MAD-S 1.6 proposed, and the other functionals are single points at its structures. The barriers are unchecked, as we found no measured one for a metal's passage through a known opening. Against related measurements, mostly on supported sheets or bulk crystals, r²SCAN+rVV10 missed two of our marks. Taking a top under the free atom's energy plus 0.3 eV as passable, it gave 4 of 5 reported outcomes (3 of them inferred with DFT's help), but not the only one that was blocked, Au at bilayer silica. For K on graphene it gave a binding 46% (0.46 eV) stronger, and a height just over 7% lower, than those on graphite, against marks of 25% and 7%. It met our marks on 6 bond lengths in graphene's holes (1.2% off on average; 4 are EXAFS fits of N-doped carbon powders) and on adatoms' sites and magnetism (5 of 6 right, but not Co's site). The search can miss a lower path or minimum. A second one, with other random starts and twice the effort, moved 5 of 58 random cases' barriers by over 0.1 eV: one down by 0.4 eV (53%), and four up by 8 to 14%. Another learned potential led DFT to a barrier over 0.1 eV lower in 2 of 27 (by 4 to 5%), and to such a deeper minimum in 1 of 28 (by 7% of its binding). Cells about twice as large moved 10 barriers by 0.05 eV on average (1.5% of their mean, but 45% of the smallest), and their binding energies by up to 7%, though the cases that depend most on the k-mesh weren't among them. In 4 cases VASP, on the same structures, differed by up to 0.02 eV in the barrier (at most 8%) and up to 0.13 eV in the binding energy (29% of that one)."], "members": [{"member": "no defect", "note": "In r²SCAN+rVV10 a minimum with an atom of the sheet out of its place lies 0.39 eV deeper.", "r²SCAN+rVV10": 0.14, "HSE06+rVV10": 0.2, "rev-vdW-DF2": 0.19, "RPBE": -0.07}, {"member": "one Se vacancy in the upper face", "note": "In r²SCAN+rVV10 a minimum with an atom of the sheet out of its place lies 1.32 eV deeper. The finer k-mesh moved r²SCAN+rVV10's binding energy from 0.73 to 0.95 eV, so it probably depends on the cell's size too.", "r²SCAN+rVV10": 0.95, "HSE06+rVV10": 0.86, "rev-vdW-DF2": 0.56, "RPBE": 0.18}], "agreement": {"margin": 0.1, "all methods": {"on_each_member's_sign": {"agree": 1, "disagree": 0, "too_close_to_tell": 1}, "on_each_pair's_order": {"agree": 1, "disagree": 0}}, "HSE06+rVV10 against r²SCAN+rVV10": {"on_each_member's_sign": {"agree": 2, "disagree": 0}, "on_each_pair's_order": {"agree": 1, "disagree": 0}, "mean_difference": -0.015, "mean_absolute_difference_as_percent_of_the_mean_size": 13.8, "mean_absolute_difference_in_changes_between_members_as_percent_of_their_mean_size": 18.5}, "rev-vdW-DF2 against r²SCAN+rVV10": {"on_each_member's_sign": {"agree": 2, "disagree": 0}, "on_each_pair's_order": {"agree": 1, "disagree": 0}, "mean_difference": -0.17, "mean_absolute_difference_as_percent_of_the_mean_size": 40.4, "mean_absolute_difference_in_changes_between_members_as_percent_of_their_mean_size": 54.3}, "RPBE against r²SCAN+rVV10": {"on_each_member's_sign": {"agree": 1, "disagree": 0, "too_close_to_tell": 1}, "on_each_pair's_order": {"agree": 1, "disagree": 0}, "mean_difference": -0.49, "mean_absolute_difference_as_percent_of_the_mean_size": 89.9, "mean_absolute_difference_in_changes_between_members_as_percent_of_their_mean_size": 69.1}}}]}